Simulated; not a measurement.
{"formula": "CdGeP2", "space_group": "I-42d", "property": "the gap and the moments in a hybrid functional", "method": {"name": "a hybrid functional, starting from the crystal as relaxed in r²SCAN", "program": "dft", "settings": {"hybrid": "B3LYP"}, "run_in": "B3LYP", "as_run": ["The DFT code calculated the crystal as relaxed in r²SCAN, with no atom moved, in B3LYP, which has 20% exact exchange at every range, with parameters fitted to molecules."], "in_general": "Bands and any moments are made self-consistent in the hybrid from the ground state's magnetic order, with atoms held and without spin–orbit coupling. The less a crystal screens, the more exact exchange it needs. In our tests against 125 nonmagnetic solids' measured gaps, HSE06 was mostly nearer where PBE0 gave under 5 eV, which averaged 0.5 too wide. PBE0 was nearer above. Beyond 6.5 eV both fell short. The DFT code gives the levels and the moments, and our own scripts find the band edges among them."}, "notes": ["The DFT code calculated the crystal as relaxed in r²SCAN, with no atom moved, in B3LYP, which has 20% exact exchange at every range, with parameters fitted to molecules."], "values": {"band_gap_by_B3LYP_in_eV": 1.85}, "structure": {"cell": {"a": 5.76, "c": 10.828}, "sites": [["Cd", "4a", 0, 0, 0], ["Ge", "4b", 0, 0, 0.5], ["P", "8d", 0.2834, 0.25, 0.125]], "relaxed_in": "r²SCAN", "starting_structure": "a measured one from the Crystallography Open Database"}, "notes_on_the_results": {"notes": ["Band gap (B3LYP): 1.85 eV, direct, at Γ. r²SCAN's own gap is 1.25 eV, and direct."]}, "run_times": {"this_calculation": ["B3LYP single point with band energies (8 atoms, 75 k-points, bands at 3 k-points): 34 s on 16 vCPUs (Intel Xeon)."]}}